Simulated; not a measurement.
{"material": "Pm-3m PrHg(110) on I4/mmm MoSi₂(001)", "family": "joints between two conductors", "design": {"substrate": "MoSi2", "film": "PrHg", "fit": 1}, "method": "One abrupt interface between two stoichiometric slabs in vacuum, at 0 K, with the film strained to the substrate. Indices are on the axes of each space group's standard setting. Each crystal was relaxed beforehand in r²SCAN+rVV10 in VASP. The learned potential PET-MAD ranked its faces and endings, and with D3 chose the arrangement, and but for magnetic metals and some other magnets set the film's thinning and inner displacements and each slab's far face, which DFT holds as they are. r²SCAN+rVV10 in our DFT code (PAW, 480 eV, dipole correction) relaxed up to 6 Å on each side of the interface, and the same atoms of each slab alone, for up to three pairs of endings. The values are those of the pair with the highest work of separation less the cost of its two cuts, which is the potential's less what the bare slabs gain in DFT.", "check_against_measurements": {"summary": "The works were compared with published values for 30 pairs. The 6 pairs of solid elements, whose values rest on estimated surface energies, were 0.27 J/m² off (root mean square), but the 24 of a metal on a carbide, nitride or boride, mostly measured as liquid drops and then raised by 28% (the median by which the solid metals' calculated surface energies exceed their liquids' measured surface tensions), were 1.3 J/m² too high on average, and their differences hardly beat predicting none (1.15 against 1.26 J/m²). The work functions of 41 faces, nearly all of elements, were 0.31 eV off, and 0.11 eV too low on average. Works between other compounds, and the distance, are unchecked. About a fifth of the library was added after this comparison: most of its magnets, ordered alloys and semimetals, every crystal of over 24 atoms, and those with Pr, Nd or a noble gas.", "properties": {"work of separation": {"bar": "missed, with an error in a change of 1.18 J/m², against a bar of 0.45 and 1.44 for predicting no change", "least_change_taken_as_resolved": "1.45 J/m²"}, "contact potential": {"bar": "missed, with an error in a change of 0.41 eV, against a bar of 0.30 and 0.82 for predicting no change", "least_change_taken_as_resolved": "0.45 eV"}}}, "warnings": ["The 4f electrons of Pr are held in the core, as for a trivalent atom, by pslibrary's PAW files with an added f projector that was set by agreement with VASP.", "Nothing tests how far the two crystals would react in time, or whether this interface could be grown. Other faces, endings or oxygen contents can give very different values."], "substrate": {"formula": "MoSi2", "space_group": "I4/mmm", "lattice_lengths_A": [3.198, 3.198, 7.817], "face": "(001)", "cells_in_the_ending": 1, "outer_planes_before_relaxing": "Si, Mo at 1.3 Å, Si at 2.6 Å", "on_the_relaxed_bare_face": "each element's outermost atom lies at a depth of 0.0 Å for Si and 1.2 Å for Mo", "bare_work_function_eV": 4.58}, "film": {"formula": "PrHg", "space_group": "Pm-3m", "lattice_lengths_A": [3.825, 3.825, 3.825], "face": "(110)", "cells_in_the_ending": 1, "outer_planes_before_relaxing": "PrHg, PrHg at 2.7 Å", "on_the_relaxed_bare_face": "each element's outermost atom lies at a depth of 0.0 Å for Pr and 0.2 Å for Hg", "note": "The lattice lengths are the unstrained crystal's, and the bare levels the strained film's.", "bare_work_function_eV": 3.33}, "fit": "3 cells of PrHg(110) on 6 of MoSi₂(001), with [1-11] along [100], in 61.4 Å² and 84 atoms; the film is strained by +2.4% and −3.5% in the plane and +0.6% along its normal", "values": {"work_of_separation_J_per_m2": 2.75, "shortest_distance_across_A": 2.79, "contact_potential_eV": -1.24}, "standard_errors": {}, "definitions": {"work_of_separation_J_per_m2": "The energy to part the interface into two relaxed slabs, with the film still strained.", "shortest_distance_across_A": "The shortest distance between an atom of the substrate and one of the film.", "contact_potential_eV": "The film's work function less the substrate's, on the bare faces that join."}, "search": ["the learned potential PET-MAD, with D3's dispersion, relaxed 32 placings, and has a work of separation of 2.68 J/m² for this one", "MoSi₂ ends, before relaxing and in one cell of its face, in Si, Mo at 1.3 Å, Si at 2.6 Å", "PrHg ends, before relaxing and in one cell of its face, in PrHg, PrHg at 2.7 Å", "the potential has no spin, and was given La in place of Pr"], "other_endings": [], "bonding": "shortest distance across 2.79 Å (Hg–Si, the film's atom first); contacts within 1.17 times their covalent radii and 0.7 Å of both atoms' shortest: Hg–Si 3.3 per nm² at 2.79–2.80 Å, Pr–Si 19.6 per nm² at 2.89–3.43 Å, Pr–Mo 4.9 per nm² at 3.32–3.51 Å", "structure": {"cell_A": [[6.396, 0.0, 0.0], [0.0, 9.594, 0.0], [0.0, 0.0, 38.4]], "symbols": "Si Mo Si Si Mo Si Si Mo Si Si Mo Si Si Mo Si Si Mo Si Si Mo Si Si Mo Si Si Mo Si Si Mo Si Si Mo Si Si Mo Si Si Mo Si Si Mo Si Si Mo Si Si Mo Si Si Mo Si Si Mo Si Pr Hg Pr Hg Pr Hg Pr Hg Pr Hg Pr Hg Pr Hg Pr Hg Pr Hg Pr Hg Pr Hg Pr Hg Pr Hg Pr Hg Pr Hg", "substrate_atoms": 54, "positions_from_the_learned_potential_A": [[1.6, 1.6, 7.35], [6.4, 9.59, 8.59], [1.6, 1.6, 9.85], [3.2, 3.2, 11.15], [1.6, 1.6, 12.42], [0.0, 0.0, 13.71], [1.61, 1.59, 15.03], [6.39, 9.57, 16.25], [1.53, 1.54, 17.55], [1.6, 4.79, 7.35], [6.4, 3.2, 8.59], [1.6, 4.8, 9.85], [3.2, 6.4, 11.15], [1.6, 4.8, 12.42], [6.39, 3.2, 13.71], [1.6, 4.8, 14.99], [0.01, 3.23, 16.25], [1.6, 4.85, 17.52], [1.6, 7.99, 7.35], [6.4, 6.39, 8.59], [1.6, 7.99, 9.85], [3.2, 0.0, 11.15], [1.6, 7.99, 12.42], [6.4, 6.4, 13.7], [1.61, 8.0, 15.02], [0.0, 6.4, 16.23], [1.54, 8.02, 17.58], [4.8, 1.6, 7.35], [3.2, 9.59, 8.59], [4.8, 1.6, 9.85], [6.4, 3.2, 11.15], [4.8, 1.6, 12.42], [3.2, 0.0, 13.72], [4.79, 1.61, 15.02], [3.21, 0.01, 16.32], [4.86, 1.67, 17.55], [4.8, 4.79, 7.35], [3.2, 3.2, 8.59], [4.8, 4.8, 9.85], [6.4, 6.4, 11.15], [4.8, 4.8, 12.42], [3.2, 3.2, 13.72], [4.79, 4.79, 15.02], [3.19, 3.19, 16.31], [4.85, 4.78, 17.58], [4.8, 7.99, 7.35], [3.2, 6.39, 8.59], [4.8, 7.99, 9.85], [6.4, 0.0, 11.15], [4.8, 7.99, 12.42], [3.2, 6.4, 13.71], [4.79, 7.99, 15.0], [3.2, 6.4, 16.27], [4.8, 7.93, 17.52], [3.17, 6.39, 31.05], [6.36, 6.38, 30.77], [5.29, 4.78, 28.06], [4.23, 7.99, 28.39], [3.16, 6.39, 25.36], [6.35, 6.39, 25.36], [5.18, 4.83, 22.51], [4.3, 8.03, 22.66], [3.17, 6.4, 19.67], [6.37, 6.4, 19.65], [5.3, 9.58, 31.05], [2.1, 9.58, 30.77], [1.03, 7.98, 28.06], [6.36, 1.59, 28.39], [5.29, 9.59, 25.36], [2.09, 9.59, 25.36], [1.11, 7.95, 22.51], [6.36, 1.59, 22.68], [5.87, 9.54, 19.73], [2.64, 0.07, 19.74], [1.04, 3.19, 31.05], [4.23, 3.19, 30.77], [3.16, 1.58, 28.06], [2.1, 4.79, 28.39], [1.02, 3.2, 25.36], [4.22, 3.2, 25.36], [3.17, 1.6, 22.46], [1.99, 4.76, 22.66], [0.47, 3.26, 19.74], [3.7, 3.12, 19.72]], "relaxed_positions_A": [[1.6, 1.6, 7.35], [6.4, 9.59, 8.59], [1.6, 1.6, 9.85], [3.2, 3.2, 11.15], [1.6, 1.6, 12.42], [0.0, 0.0, 13.73], [1.61, 1.59, 15.06], [6.38, 9.58, 16.29], [1.53, 1.49, 17.6], [1.6, 4.79, 7.35], [6.4, 3.2, 8.59], [1.6, 4.8, 9.85], [3.2, 6.4, 11.15], [1.6, 4.8, 12.42], [6.39, 3.2, 13.73], [1.6, 4.8, 15.03], [0.01, 3.22, 16.29], [1.61, 4.87, 17.54], [1.6, 7.99, 7.35], [6.4, 6.39, 8.59], [1.6, 7.99, 9.85], [3.2, 0.0, 11.15], [1.6, 7.99, 12.42], [6.4, 6.4, 13.73], [1.61, 8.0, 15.05], [-0.0, 6.4, 16.29], [1.52, 8.04, 17.61], [4.8, 1.6, 7.35], [3.2, 9.59, 8.59], [4.8, 1.6, 9.85], [6.4, 3.2, 11.15], [4.8, 1.6, 12.42], [3.2, 0.0, 13.74], [4.79, 1.6, 15.06], [3.21, 0.01, 16.37], [4.86, 1.71, 17.6], [4.8, 4.79, 7.35], [3.2, 3.2, 8.59], [4.8, 4.8, 9.85], [6.4, 6.4, 11.15], [4.8, 4.8, 12.42], [3.2, 3.2, 13.74], [4.79, 4.79, 15.05], [3.18, 3.19, 16.37], [4.86, 4.75, 17.61], [4.8, 7.99, 7.35], [3.2, 6.39, 8.59], [4.8, 7.99, 9.85], [6.4, 0.0, 11.15], [4.8, 7.99, 12.42], [3.2, 6.4, 13.73], [4.79, 7.99, 15.03], [3.2, 6.39, 16.31], [4.79, 7.92, 17.54], [3.19, 6.38, 30.94], [6.38, 6.38, 30.66], [5.31, 4.78, 27.95], [4.25, 7.98, 28.28], [3.17, 6.39, 25.25], [6.37, 6.39, 25.25], [5.19, 4.82, 22.5], [4.32, 8.0, 22.6], [3.18, 6.4, 19.63], [6.38, 6.39, 19.79], [5.32, 9.58, 30.94], [2.12, 9.58, 30.66], [1.05, 7.98, 27.95], [6.38, 1.59, 28.28], [5.3, 9.59, 25.25], [2.11, 9.59, 25.25], [1.15, 7.95, 22.5], [6.37, 1.6, 22.62], [5.72, 9.55, 19.74], [2.54, 0.03, 19.75], [1.05, 3.18, 30.94], [4.25, 3.18, 30.66], [3.18, 1.58, 27.95], [2.11, 4.79, 28.28], [1.04, 3.19, 25.25], [4.24, 3.19, 25.25], [3.17, 1.59, 22.48], [2.02, 4.77, 22.6], [0.65, 3.25, 19.73], [3.83, 3.17, 19.76]], "largest_force_eV_per_A": 0.035}, "run_times": ["structure search with the learned potential PET-MAD and D3 (84 atoms): 135 s on 16 vCPUs (AMD EPYC).", "r²SCAN+rVV10 relaxation of a slab in our DFT code, 3 runs (30 to 84 atoms): 46 to 164 s each on 16 vCPUs (AMD EPYC, Intel Xeon).", "r²SCAN+rVV10 single point of a slab in our DFT code, 3 runs (30 to 84 atoms): 38 to 203 s each on 16 vCPUs (AMD EPYC)."]}